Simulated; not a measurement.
{"fragment": "SiHI2", "formula": "SiHI2", "covered_by": "Cl*, 10 in the cell, or 8.7 a nm²", "face": "NiSi₂(111)", "about": "Part of a network of reactions for the thermal atomic layer deposition of NiSi2 on itself. The slab was cut from the crystal at rev-vdW-DF2's lattice (a = 5.437 Å), and is 10.9 Å thick, with its lowest 50% of atoms held and Si outermost. In rev-vdW-DF2 it had the lowest surface energy of 18 endings of 9 low-index faces that aren't polar, each in its smallest cell, at chemical potentials midway between those of the film's equilibria with its two neighbouring solids. In rev-vdW-DF2's tests of this slab with Cl, CO and an adatom, a finer k-mesh than the energies' moved an energy of adsorption by up to 0.02 eV (2.5%), a wider cell (where the site was the same) by 0.009 eV (1.1%), and more held layers by 0.01 eV (1.2%), where the percentages are of those energies' mean size.", "method": "Plane-wave PAW DFT in our DFT code. rev-vdW-DF2 made the structures and vibrations, from starts that learned potentials proposed, and r²SCAN+rVV10, optB88-vdW and RPBE are single points on those structures. optB88-vdW is close kin to rev-vdW-DF2, so their agreement shows little. RPBE has no dispersion, so it binds large fragments too weakly, to the slab and to each other. A star marks what is adsorbed. Energies are electronic, with no zero-point energy unless they say so. PET-MAD ran with D3 dispersion. The slab is Ni36Si72, with its lowest 54 atoms held, in a cell of 1.15 nm² by 30 Å, with a dipole correction. Its k-mesh is 2×2 shifted for structures and 3×3 shifted for energies, which are extrapolated from a Gaussian smearing of 0.2 eV. Each energy had a search for lower electronic states. rev-vdW-DF2's also tested for a magnet, and the other methods have spin only where it found one. In a bond or a structure the slab's atoms are marked (s) and the layer's (l), and z is from the slab's highest atom under the layer alone. Atoms count as bonded within 1.22 times the sum of their covalent radii plus 0.1 Å, and hollows of different stacking aren't told apart. Wavenumbers are with the slab held still, so by the reduced mass the stretch of a bond to one of its atoms is too low, by up to about half where that atom is much the lighter. The layer is held still too, so the stretch of a heavy atom's bond to one of its light atoms can be several times too low. The layer's copies are spectators, and whatever the equation names is added to them. Every structure has that same count, which stay whole on the slab but are arranged anew, and its energy is taken against the layer alone, as its own search arranged it, which needn't be the lowest way. What is added can squeeze the spectators into the rest of a small cell, which can cost more than on a wide face at this coverage. Only a metal atom that is added, bare or in a complex, may bond to spectators, and not if one of its ligands is their like. Any other bond to one counts as another species, and so as another step. Whether such a layer would form, or last at a process's temperature, isn't tested here.", "the_layer_alone_in_rev-vdW-DF2": {"copies_by_their_bonds": {"Cl to 1 Si": 9, "Cl to 1 Ni and 1 Si": 1}, "it_rebuilds_the_face": "It moves atoms of the slab by up to about 1.0 Å."}, "known_errors": ["Against 9 binding energies of H, O and small molecules on Ru, Rh and Ir, derived from measurements, the mean absolute error was 0.33 eV (29% of the mean size) in rev-vdW-DF2, 0.49 (43%) in r²SCAN+rVV10, 0.33 (29%) in optB88-vdW and 0.29 (25%) in RPBE. In rev-vdW-DF2, all of them were too strong. RPBE's error is mostly that of NH₃ and two alkanes, which it binds too weakly or not at all. In rev-vdW-DF2, 7 differences between them of over 0.2 eV (0.61 on average) were 25% off, and 100% had the right sign. So rev-vdW-DF2 missed our pass mark (0.2 eV and 25%, with differences under 50% off and 85% right in sign). Trends between faces are barely tested. No measured case had a halogen, a precursor or a large ligand, or was on Mo or a compound.", "That check is of clean faces. Among spectators only two values were checked, water's binding among O on Ru and CO's barrier to burning among O on Rh (with 0.44 of a layer, against the measured 0.5), and the mean absolute error was 0.18 eV (20% of the mean size) in rev-vdW-DF2, 0.33 (37%) in r²SCAN+rVV10, 0.18 (21%) in optB88-vdW and 0.27 (30%) in RPBE. These are too few for a pass.", "A lower arrangement may exist. A fragment that is no step's reactant has seldom had such a start.", "Of 161 random states and tops on covered faces, a search twice as long from another seed found one lower by over 0.1 eV for 29 (18%), by 1.12 eV at most, and only a higher one for 25. It found one for 1 of the 2 that had none.", "In 14 random cases with no spin in the narrower cells, VASP's r²SCAN+rVV10 gave the saddles' heights over their two ends within 0.008 eV of this program's on average (1.0% of their mean size), and 0.04 eV at worst."], "search": "The learned potential PET-MAD relaxed 121 starts, and then 64 changes to the lowest. Some were set aside, as a spectator rose out of contact with the slab (30 starts); it bonded to a spectator (1 start); it broke up (1 start); one of the slab's atoms left its site (1 start). Another learned potential relaxed the lowest again. DFT relaxed 3 of the proposed structures.", "reaction": "2 HI(g) + SiH4(g) → SiHI2* + 2.5 H2(g)", "its_energy_eV": {"covered": {"rev-vdW-DF2": -0.63, "r²SCAN+rVV10": -0.54, "optB88-vdW": -0.78, "RPBE": 0.85, "range": "1.63 eV, 233% of their mean size (0.24 eV without RPBE)", "signs": "differ, but only by RPBE's"}, "clean": {"rev-vdW-DF2": -2.48, "r²SCAN+rVV10": -2.6, "optB88-vdW": -2.58, "RPBE": -1.54}}, "rise_from_the_clean_face_eV": {"rev-vdW-DF2": 1.84, "r²SCAN+rVV10": 2.06, "optB88-vdW": 1.8, "RPBE": 2.39, "range": "0.59 eV, 29% of their mean size (0.26 eV without RPBE)", "signs": "agree"}, "in_rev-vdW-DF2": {"bonded": "Si to 1 Si", "bonded_on_the_clean_face": "Si to 1 Si", "bonds_to_the_slab_Å": {"Si2–Si(s)": [2.52]}, "own_bonds_Å": {"I1–Si2": 2.48, "Si2–H3": 1.49, "Si2–I4": 2.48}, "bader_charge_e": 0.08, "bader_charges_e": {"I1": -0.42, "Si2": 1.52, "H3": -0.6, "I4": -0.41}, "work_function_eV": {"the_layer_alone": 5.73, "with_it": 5.7}, "wavenumbers_cm-1": "28 41 42 61 70 99 191 338 360 663 685 2162", "to_the_nearest_spectators_Å": ["H3–Cl(l) 2.84", "Si2–Cl(l) 3.09", "Si2–Cl(l) 3.47"], "structure_Å": "I1 0.00 0.00 3.90; Si2 1.55 1.49 2.67; H3 2.88 0.85 2.88; I4 1.56 3.56 4.03; Si(s) 1.30 1.27 0.16; Cl(l) 5.18 0.01 1.44; Cl(l) 1.27 -0.86 0.69; Cl(l) 4.53 3.09 1.90"}, "doubts": ["Some of these results are doubtful; see the notes after them."], "notes_on_the_results": {"doubts": ["SiHI2*, with the layer, moves an atom of the slab by about 1.25 Å, so it doesn't simply lie on the face as that was cut.", "In rev-vdW-DF2 1 of 3 starts of SiHI2* didn't stay as they were. The lowest of those moved an atom of the surface by 1.9 Å, 0.24 eV below the given state, which may be short-lived."]}, "run_times": ["a search for a fragment's layers with the learned potential PET-MAD (126 atoms): 3,204 s on 16 vCPUs (AMD EPYC).", "anneals by molecular dynamics, and relaxations with a learned potential, and not DFT (118 atoms): 46 s on one shared H100.", "relaxations with a learned potential, and not DFT, 2 runs (118 to 122 atoms): 1 to 2 s each on one shared H100.", "rev-vdW-DF2 relaxation of a slab in our DFT code, 6 runs (118 to 122 atoms): 81 to 271 s each on 16 vCPUs (AMD EPYC, Intel Xeon).", "rev-vdW-DF2 single point on a slab in our DFT code, with a search for lower electronic states, 4 runs (118 to 122 atoms): 28 to 426 s each on 16 vCPUs (AMD EPYC).", "a search for a fragment's poses with the learned potential PET-MAD (112 atoms): 665 s on 16 vCPUs (Intel Xeon).", "a search for a fragment's poses among spectators with the learned potential PET-MAD (122 atoms): 744 s on 16 vCPUs (AMD EPYC).", "r²SCAN+rVV10 single point on a slab in our DFT code, with a search for lower electronic states, 2 runs (118 to 122 atoms): 213 to 249 s each on 16 vCPUs (AMD EPYC).", "optB88-vdW single point on a slab in our DFT code, with a search for lower electronic states, 2 runs (118 to 122 atoms): 100 to 141 s each on 16 vCPUs (Intel Xeon).", "RPBE single point on a slab in our DFT code, with a search for lower electronic states, 2 runs (118 to 122 atoms): 67 to 76 s each on 16 vCPUs (AMD EPYC, Intel Xeon).", "rev-vdW-DF2 force constants of an adsorbate by finite differences in our DFT code (122 atoms): 466 s on 16 vCPUs (AMD EPYC)."]}